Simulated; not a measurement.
{"formula": "LaCu2O4", "space_group": "C2/c", "property": "band gap", "method": {"name": "HSE06, without phonons or spin–orbit coupling", "program": "dft", "known_error": "In our tests on nine magnetic oxides of copper, HSE06's gap was always wider than the measured one, by 1.4 eV on average."}, "notes": ["HSE06 can hold up moments and open a false gap in a compound of more than divalent copper that is really a metal.", "Coordinates of k are in the reciprocal axes of the conventional cell.", "The remaining notes are on the crystal's structure and ground state.", "r²SCAN can choose the wrong magnetic order, or give one to a crystal that really has none."], "caution": "The crystal's structure or ground state is in some doubt; see the notes after the results.", "structure": {"cell": {"a": 8.201, "b": 9.746, "c": 5.843, "beta": 133.87}, "sites": [["La", "4e", 0, 0.3754, 0.25], ["Cu", "4a", 0, 0, 0], ["Cu", "4c", 0.25, 0.25, 0], ["O", "8f", 0.1504, 0.1757, 0.1761], ["O", "8f", 0.2261, 0.4221, 0.1117]], "relaxed_in": "r²SCAN", "starting_structure": "a calculated one from the Materials Project"}, "values": {"band_gap_eV": 1.81, "gap_type": "indirect", "valence_top_at": "zone-boundary point k = (0.5, 0.5, −0.5)", "conduction_bottom_at": "zone-boundary point k = (0, 1, 0)", "least_direct_gap_eV": 1.87, "least_direct_gap_at": "zone-boundary point k = (0, 1, 0)", "sizes_of_the_largest_moments_within_atomic_spheres_μB": {"Cu": 0.7}}, "ground_state": {"method": "r²SCAN", "program": "dft", "energy_above_hull_meV_per_atom": 0, "band_gap_eV": 0.4, "magnetic_order": "antiferromagnetic", "kind_of_order_is_decided_in_this_method": false}, "notes_on_the_results": {"notes": ["The remaining notes are on the crystal's structure and ground state.", "The magnetic order is undecided, since the lowest states are too close to rank with confidence."]}, "run_times": {"this_property": ["HSE06 single point with band energies (14 atoms, 48 k-points, bands at 4 k-points, spin-polarised): 43 s on 16 vCPUs (AMD EPYC)."]}}